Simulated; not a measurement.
{"compound": "Al(CH2SiMe3)3", "formula": "C12H33AlSi3", "g_per_mol": 288.6, "ligands_with_charges_guessed_from_their_bond_lengths": {"CH2SiMe3": "C[Si](C)(C)[CH2-], bound by 1 C in the start"}, "crystal": "This packing is hypothetical. The start is the measured structure of In(CH2SiMe3)3 (at 213 K, Peckermann et al., 2008, doi:10.1021/om800562z; COD 4072063), with its In replaced by Al. A real crystal of the compound, if there is one, may pack or join in another way, which would probably make it less volatile. As it's used here, it's in P-1 and is made of molecules, with 2 C12H33AlSi3 in a primitive cell.", "method": "Plane-wave PAW DFT in VASP 6.6.1, at 520 eV, without spin–orbit coupling. rev-vdW-DF2 relaxed the crystal, with its cell and in its starting symmetry unless a mode at Γ proved clearly unstable, and the free molecule. r²SCAN-D4, r²SCAN+rVV10 and, in all but the dearest crystals, PBE0-D4 are single points on those structures. The compound is taken to stay this crystal and to evaporate whole: melting, other crystal forms, the loss of a ligand and decomposition weren't calculated, so a value doesn't show that it can be sublimed. Each molecule is in a cube that keeps it over 9 Å from its images, with a dipole correction. The crystal's k-mesh is 2×2×2 for its energies, in a primitive cell of 9.9×10.1×10.0 Å. PBE0's exact exchange is cut off at 7 Å in both phases. No larger or smaller molecule was tried in the vapour. Its vibrations weren't calculated, so it has no vapour pressure, and the crystal's stability is untested.", "known_errors": ["In a check against measurements, rev-vdW-DF2 met our marks for enthalpies and temperatures, but missed our mark for changes between like compounds. They're mostly halides, carbonyls, cyclopentadienyls and β-diketonates, with no amide or alkoxide. Some vibrations, single points and gases' shapes were redone after its first scores.", "On 69 measured crystals the enthalpy's mean error was 13% in rev-vdW-DF2, 13% in r²SCAN-D4, 19% in r²SCAN+rVV10 and 11% in PBE0-D4, with biases of +8%, +3%, +17% and +3%. Part of that is the measurements', as two of one compound differ by 13% on average, in the 39 that have several. In rev-vdW-DF2 the change between 92 like pairs was off by 14 kJ/mol (81% of its mean size), with the right sign in 40 of the 53 changes of 10 kJ/mol or more.", "On 29, the kelvins at which a measured pressure is reached were off by 8%, 12%, 8% and 12%, in that order of methods, and the pressures by a mean 1.0, 1.6, 1.0 and 1.7 powers of ten. For the 16 metal-organics, hypothetical packings included, log10 of the calculated pressure over the measured one averaged +1.2, +1.9, +0.1 and +2.4, and 9 M(acac)3's entropies of sublimation were 12 to 20% too high, which r²SCAN+rVV10's high enthalpies offset.", "Hypothetical packings were off by 24% in 25 enthalpies and 15% in 6 temperatures, in rev-vdW-DF2. The worst temperature, ZrBr4's, was off by -44%.", "A second DFT program, our DFT code, repeated 44 early crystals' static energies on the same structures. It differed by a mean 1.5% in r²SCAN+rVV10, but was always lower in rev-vdW-DF2: by 4 to 7% for compounds with carbon, and by up to 18% for halides.", "In small crystals, 680 eV (six tested) or finer grids (five) moved the static energies by 0.6% at most. Another 3 Å on the least vacuum and the mesh's least repeat (eleven) moved them by up to 0.3%, or 2% in SbI3. A larger cell for the vibrations moved six crystals' entropies by up to 1.6%, and their lowest optical modes by up to 7%, but in 39 whose first cell had forces of over 0.04 eV/Å it moved the entropy by up to 6%, and in 17 of those a low mode by 10 to 58%. ", "For a random 30 early molecules of over 35 atoms, a longer search of the gas's shapes, from another seed, gained at most 0.6 kJ/mol (0.3% of the static energy). "], "spin": {"net_unpaired_electrons": "0", "about": "No other spin of the crystal's own molecule was calculated."}, "sublimation": [{"change": "Al(CH2SiMe3)3, crystal → Al(CH2SiMe3)3, gas", "static_energy_kJ_per_mol": {"rev-vdW-DF2": 127.1, "r²SCAN-D4": 114.8, "r²SCAN+rVV10": 128.3, "PBE0-D4": 114.7, "range": "13.6 kJ/mol, 11% of their mean size"}, "enthalpy_at_298_K_kJ_per_mol_guessed_as_2RT_less": {"rev-vdW-DF2": 122.1, "r²SCAN-D4": 109.9, "r²SCAN+rVV10": 123.4, "PBE0-D4": 109.7, "range": "13.7 kJ/mol, 12% of their mean size"}}], "parts_of_the_first_static_energy_kJ_per_mol": {"parting_the_rigid_molecules_in_rev-vdW-DF2": 194.7, "their_relaxing_in_the_gas_in_rev-vdW-DF2": -67.6, "the_D4_term_of_r²SCAN-D4": 79.5, "the_D4_term_of_PBE0-D4": 136.0}, "in_rev-vdW-DF2": {"mean_bonds_Å": {"relaxed_crystal": {"Al–C": 2.004}, "gas": {"Al–C": 1.962}}, "crystal": {"density_g_per_cm3": 1.073, "short_contacts_between_molecules_Å": {"C···H": 2.7, "H···H": 2.15, "C···C": 3.39, "Al···Al": 2.83}, "space_group": "P-1", "hall_symbol": "-P 1", "cell_Å_and_degrees": [9.935, 10.016, 10.142, 73.426, 68.647, 77.487], "fractional_sites": "Si 0.5103 0.7298 0.7444; Si 0.2071 0.7490 0.4359; Si 0.8201 0.7352 0.1257; Al 0.5405 0.6364 0.4324; C 0.5366 0.8876 0.7949; C 0.6255 0.5715 0.8197; C 0.3121 0.7039 0.8363; C 0.2528 0.8088 0.2327; C 0.2000 0.9013 0.5133; C 0.0160 0.7013 0.5065; C 0.9552 0.5850 0.1793; C 0.8452 0.8975 0.1692; C 0.8667 0.7740 0.9218; C 0.5703 0.7563 0.5419; C 0.3335 0.5855 0.4968; C 0.6286 0.6908 0.2183; H 0.6522 0.9040 0.7515; H 0.5007 0.8744 0.9140; H 0.4738 0.9837 0.7503; H 0.5920 0.4730 0.8212; H 0.6153 0.5695 0.9322; H 0.7418 0.5722 0.7543; H 0.2411 0.7981 0.8022; H 0.2852 0.6854 0.9551; H 0.2843 0.6136 0.8141; H 0.2625 0.7220 0.1821; H 0.3528 0.8595 0.1783; H 0.1617 0.8868 0.2108; H 0.1371 0.9932 0.4624; H 0.3070 0.9312 0.4934; H 0.1427 0.8795 0.6313; H 0.0103 0.6100 0.4694; H 0.9722 0.6779 0.6261; H 0.9443 0.7906 0.4643; H 0.9428 0.5661 0.2953; H 0.9423 0.4867 0.1589; H 0.0678 0.6074 0.1160; H 0.7827 0.9912 0.1206; H 0.9611 0.9142 0.1225; H 0.8104 0.8917 0.2868; H 0.8483 0.6873 0.8863; H 0.9821 0.7912 0.8675; H 0.7991 0.8695 0.8839; H 0.6900 0.7579 0.5043; H 0.5264 0.8642 0.4960; H 0.3070 0.5131 0.4472; H 0.2724 0.5612 0.6148; H 0.6142 0.6122 0.1681; H 0.5582 0.7873 0.1850"}, "gas": {"Al(CH2SiMe3)3": {"search": "The learned potential OrbMol-v2 relaxed 40 shaken starts, with any groups turned, and no other isomer tried. DFT relaxed the shape that it has in the crystal's start, and the potential's lowest. They ended within 0.3 kJ/mol.", "ligand_atoms_at_bonding_distance": "Al has 3 C", "dipole_D": 0.23, "structure_Å": "Si 0.425 -2.517 -1.451; Si -2.887 1.540 -0.542; Si 2.430 0.866 2.038; Al 0.124 0.465 -0.172; C 0.402 -3.410 -3.111; C -1.204 -2.877 -0.562; C 1.840 -3.202 -0.410; C -3.346 0.484 0.955; C -3.211 0.555 -2.118; C -3.982 3.074 -0.552; C 2.307 2.737 1.831; C 3.742 0.206 0.852; C 2.965 0.481 3.803; C 0.651 -0.666 -1.688; C -1.067 1.997 -0.452; C 0.765 0.088 1.643; H 1.341 -3.242 -3.663; H -0.424 -3.049 -3.744; H 0.277 -4.497 -2.983; H -1.227 -2.432 0.447; H -1.354 -3.963 -0.441; H -2.072 -2.488 -1.121; H 2.813 -3.018 -0.895; H 1.735 -4.290 -0.272; H 1.874 -2.741 0.590; H -4.423 0.249 0.961; H -3.116 1.009 1.898; H -2.803 -0.476 0.970; H -4.272 0.267 -2.195; H -2.612 -0.369 -2.157; H -2.961 1.149 -3.012; H -3.833 3.674 0.360; H -3.753 3.719 -1.415; H -5.050 2.805 -0.607; H 3.258 3.229 2.090; H 2.060 3.023 0.794; H 1.525 3.160 2.483; H 3.518 0.466 -0.196; H 3.820 -0.891 0.909; H 4.733 0.625 1.091; H 3.060 -0.605 3.959; H 2.229 0.859 4.532; H 3.938 0.942 4.039; H 0.095 -0.333 -2.584; H 1.724 -0.496 -1.907; H -0.929 2.714 0.378; H -0.802 2.519 -1.391; H 0.027 0.476 2.370; H 0.847 -1.002 1.807"}}}, "run_times": ["r²SCAN single point on a molecule, to choose its spin, in VASP (49 atoms): 39 s on 16 vCPUs (AMD EPYC).", "rev-vdW-DF2 relaxation of a crystal and its cell in VASP (98 atoms): 882 s on 16 vCPUs (AMD EPYC).", "single points on a crystal, up to r²SCAN+rVV10, in VASP (98 atoms): 442 s on 16 vCPUs (AMD EPYC).", "single points on a crystal, up to PBE0, in VASP (98 atoms): 2,337 s on 16 vCPUs (AMD EPYC).", "rev-vdW-DF2 single point on a molecule in its crystal's shape, in VASP (49 atoms): 144 s on 16 vCPUs (Intel Xeon).", "a search of a molecule's shapes, with the learned potential OrbMol-v2 (49 atoms): 172 s on 8 vCPUs (AMD EPYC).", "rev-vdW-DF2 relaxation of a molecule in VASP, 2 runs (49 atoms): 1,866 to 1,989 s each on 16 vCPUs (AMD EPYC).", "single points on a molecule, up to r²SCAN+rVV10, in VASP (49 atoms): 453 s on 16 vCPUs (AMD EPYC).", "single points on a molecule, up to PBE0, in VASP (49 atoms): 267 s on 16 vCPUs (AMD EPYC)."]}